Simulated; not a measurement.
{"formula": "Sr2NiZn7", "space_group": "P-4m2", "property": "Bader charges", "method": {"name": "r²SCAN, with Bader's analysis of the density", "program": "our DFT code", "known_error": "In our tests on over 100 crystals, our DFT code's and VASP's mean charges of an element differed by 0.01 e in the median, and by about 0.3 e at most, in perchlorates, where our DFT code's match a calculation with all the electrons."}, "notes": ["Sites are numbered by element in the order of the structure's list, and are given only where an element's atoms differ by 0.05 e or more.", "A Bader charge is not an oxidation state: in a salt it's usually smaller, and in an alloy it also counts how the atoms share the space.", "Our own script averages the atoms' charges, and gives any maximum of the density on a bond between two like atoms of a non-metal or metalloid to those atoms.", "Electrons between the atoms, as in an electride, count as an atom's unless the density has a maximum there."], "values": {"mean_charges_e": {"Sr": 1.38, "Ni": -0.5, "Zn": -0.32}, "charges_of_unlike_sites_e": {"Zn1": -0.22, "Zn2": -0.24, "Zn3": -0.25, "Zn4": -0.43, "Zn5": -0.34}, "mean_basin_volumes_Å3": {"Sr": 19.1, "Ni": 18.4, "Zn": 19.7}}, "structure": {"cell": {"a": 4.32, "c": 10.406}, "sites": [["Sr", "2g", 0, 0.5, 0.2418], ["Ni", "1a", 0, 0, 0], ["Zn", "1b", 0.5, 0.5, 0], ["Zn", "1c", 0.5, 0.5, 0.5], ["Zn", "1d", 0, 0, 0.5], ["Zn", "2g", 0, 0.5, 0.631], ["Zn", "2g", 0, 0.5, 0.8848]], "relaxed_in": "r²SCAN", "starting_structure": "a calculated one from the Alexandria database"}, "ground_state": {"method": "r²SCAN", "program": "our DFT code", "energy_above_hull_meV_per_atom": 65, "magnetic_order": "none"}, "run_times": {"this_property": ["Our DFT code, r²SCAN single point with Bader charges (10 atoms, 432 k-points): 44 s on 4 vCPUs (AMD EPYC)."]}}